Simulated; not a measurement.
{"series": "Capture at the levels of Rh_Cd in zinc-blende CdTe", "what_changes": "the charge", "about": "These values are gathered from the members' own records, and the series may have further members that aren't given here. A pair of members is compared in the methods that have both. The methods disagree on it if two put it in opposite orders, each by more than any stated margin, and it's otherwise too close to tell if one is within that margin. Signs are counted likewise. A percentage is null where the mean size is within the margin. Agreement between methods doesn't show that they're right.", "quantities": [{"quantity": "the level above the valence band, in eV", "methods_and_checks": ["DFT, in supercells of 120 to 224 sites, with the screened hybrid HSE06, r²SCAN with 1/ε∞ of exact exchange (DD-r²SCAN), the middle-range hybrid HISS and plain r²SCAN. Each has its own band edges and its own curves, along the line between the two charges' minima. A small v is a vacancy. HSE06's levels passed their lab check, missing 55 measured ones, mostly in Si, Ge and GaN, by 0.13 eV on average (10% of the gap), while HISS's and r²SCAN's failed it. HSE06's differences within a host missed by 0.14 eV, nearly their own mean size, its only three in oxides were about 0.4 eV too shallow, and no gate oxide or silicon nitride was checked."], "members": [{"member": "(+1/0)", "note": "It's outside the gap in HISS.", "HSE06": 0.08, "DD-r²SCAN": 0.16, "HISS": -0.06, "r²SCAN": 0.08}, {"member": "(0/-1)", "HSE06": 1.23, "DD-r²SCAN": 1.38, "HISS": 1.29, "r²SCAN": 1.08}], "agreement": {"margin": 0.03, "all methods": {"on_each_pair's_order": {"disagree": 0}}, "DD-r²SCAN against HSE06": {"on_each_member's_sign": {"agree": 2, "disagree": 0}, "on_each_pair's_order": {"disagree": 0}, "mean_difference": 0.115, "mean_absolute_difference_as_percent_of_the_mean_size": 17.6, "mean_absolute_difference_in_changes_between_members_as_percent_of_their_mean_size": 6.1}, "HISS against HSE06": {"on_each_pair's_order": {"disagree": 0}, "mean_difference": -0.04, "mean_absolute_difference_as_percent_of_the_mean_size": 15.3, "mean_absolute_difference_in_changes_between_members_as_percent_of_their_mean_size": 17.4}, "r²SCAN against HSE06": {"on_each_member's_sign": {"agree": 2, "disagree": 0}, "on_each_pair's_order": {"disagree": 0}, "mean_difference": -0.075, "mean_absolute_difference_as_percent_of_the_mean_size": 11.5, "mean_absolute_difference_in_changes_between_members_as_percent_of_their_mean_size": 13.0}}}, {"quantity": "the mean of the two charges' relaxation energies, in eV", "methods_and_checks": ["DFT, in supercells of 120 to 224 sites, with the screened hybrid HSE06, r²SCAN with 1/ε∞ of exact exchange (DD-r²SCAN), the middle-range hybrid HISS and plain r²SCAN. Each has its own band edges and its own curves, along the line between the two charges' minima. A small v is a vacancy. These missed their lab check: 20 in HSE06, mostly in GaN, were too large by 0.17 eV on average (53% of their mean), as an offset and not a factor, though changes within a host were good to 28%."], "members": [{"member": "(+1/0)", "note": "HSE06's, DD-r²SCAN's, HISS's and r²SCAN's rest on an extended curve.", "HSE06": 0.22, "DD-r²SCAN": 0.2, "r²SCAN": 0.15}, {"member": "(0/-1)", "HSE06": 0.21, "DD-r²SCAN": 0.22, "HISS": 0.22}]}, {"quantity": "the classical barrier to capturing an electron, in eV, where the level is in the gap and the curves give one under 2.5", "methods_and_checks": ["DFT, in supercells of 120 to 224 sites, with the screened hybrid HSE06, r²SCAN with 1/ε∞ of exact exchange (DD-r²SCAN), the middle-range hybrid HISS and plain r²SCAN. Each has its own band edges and its own curves, along the line between the two charges' minima. A small v is a vacancy. These missed their lab check: half of 16 in HSE06 were 0.12 to 2.3 eV where the measured activation energy is under 0.09, so a high one doesn't show that the real capture is slow."], "members": [{"member": "(+1/0)"}, {"member": "(0/-1)", "note": "HSE06's, DD-r²SCAN's and HISS's rest on an extended curve.", "HSE06": 0.01, "DD-r²SCAN": 0.05, "r²SCAN": 0.01}]}, {"quantity": "the classical barrier to capturing a hole, in eV, where the level is in the gap and the curves give one under 2.5", "methods_and_checks": ["DFT, in supercells of 120 to 224 sites, with the screened hybrid HSE06, r²SCAN with 1/ε∞ of exact exchange (DD-r²SCAN), the middle-range hybrid HISS and plain r²SCAN. Each has its own band edges and its own curves, along the line between the two charges' minima. A small v is a vacancy. These missed their lab check: half of 16 in HSE06 were 0.12 to 2.3 eV where the measured activation energy is under 0.09, so a high one doesn't show that the real capture is slow."], "members": [{"member": "(+1/0)", "note": "HSE06's, DD-r²SCAN's and r²SCAN's rest on an extended curve.", "HSE06": 0.02, "DD-r²SCAN": 0.0, "r²SCAN": 0.01}, {"member": "(0/-1)"}]}]}